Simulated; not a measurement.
{"formula": "WCrB2", "space_group": "Amm2", "property": "magnetic ground state among collinear orders", "method": {"name": "r²SCAN", "program": "dft", "known_error": "On metals of V to Ni other than oxides and halides in our tests, it told rightly whether a magnet has a net moment or is an antiferromagnet in 82 of 96, made strong magnets' net moments 14% too large on average, and gave moments to 13 of 22 that have no magnetic order. Its competing phases and elements may have used any of our builds. Put on one zero, their energies agreed within 0.13 meV per atom in nine of ten, but about one magnetic run in fifty ended in another state."}, "notes": ["The moments are spins alone, and a site's is that within a sphere whose radius is about 0.4 of its atom's shortest bond.", "A label such as B2 counts that element's sites, in the structure's order.", "The values with spin–orbit coupling rest on a further run, with no atom moved and the spins started along c. All the others leave it out.", "r²SCAN puts the magnetic metals Cr, Fe and Co too low in energy beside many of their compounds, so one that has been made can seem unstable, most of all where that element is among its competing phases.", "Plain r²SCAN's moments in the antiferromagnetic metals that we tested were about right where the measured ones are large, but 1 to 2 μB too high where those are about 2 μB or less. Plain r²SCAN also gives moments, small or large, to many metals that have no magnetic order."], "caution": "Some of these results are doubtful; see the notes after them.", "structure": {"cell": {"a": 2.997, "b": 3.134, "c": 8.119}, "sites": [["W", "2a", 0, 0, 0], ["Cr", "2b", 0.5, 0, 0.2907], ["B", "2a", 0, 0, 0.7146], ["B", "2b", 0.5, 0, 0.5891]], "relaxed_in": "r²SCAN", "starting_structure": "a calculated one from the Materials Project"}, "values": {"magnetic_order": "antiferromagnetic", "kind_of_order_is_decided_in_this_method": true, "net_moment_μB_per_formula_unit": 0.0, "site_moments_μB": {"Cr": [1.53, -1.53], "B2": [0.03, -0.03]}, "with_spin_orbit": {"sizes_of_spin_moments_μB": {"Cr": 1.51}}, "without_it_on_the_same_k_points": {"sizes_of_spin_moments_μB": {"Cr": 1.51}}, "list_of_orders": [{"order": "the ground state's order (spins opposed in all of the Cr–Cr pairs at 3.00 Å, none at 3.13 Å, all at 4.34 Å and none at 4.35 Å)", "energy_meV_per_magnetic_atom": -71}, {"order": "spins opposed in all of the Cr–Cr pairs at 3.00 Å, none at 3.13 Å, all at 4.34 Å and all at 4.35 Å", "energy_meV_per_magnetic_atom": -60}, {"order": "spins opposed in all of the Cr–Cr pairs at 3.00 Å, all at 3.13 Å, none at 4.34 Å and half at 4.35 Å", "energy_meV_per_magnetic_atom": -22}, {"order": "parallel spins", "energy_meV_per_magnetic_atom": 0}]}, "ground_state": {"method": "r²SCAN", "program": "dft", "energy_above_hull_meV_per_atom": 2}, "notes_on_the_results": {"notes": ["By their coarse meshes of k-points, the list's energies can be several meV off.", "Spins are opposed in all of the Cr–Cr pairs at 3.00 Å and in none at 3.13 Å. The spins form alternating (100) layers, 3.0 Å apart.", "This is the lowest state found from 23 collinear starts. The list's distances and energies, per Cr, are from rougher runs with fewer k-points, on one structure close to the final one. With the two compared states relaxed and with the full k-points, this state lies 65 meV per Cr below parallel spins. The list leaves out further states, from +14.5 up.", "Parallel spins gain 14.2 meV per Cr over the state without moments, to which they first led, when they are relaxed from the opposed order's symmetrised structure and larger moments. The comparison of the orders is with that state."]}}